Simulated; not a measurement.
{"formula": "LaAu2", "space_group": "P6/mmm", "property": "relaxed structure and formation energy", "method": {"name": "r²SCAN", "program": "our DFT code", "known_error": "On alloys and other crystals with few anions or none in our tests, it missed measured formation enthalpies by 0.05 eV per atom and volumes by 1.5% on average."}, "notes": ["A learned potential took the relaxation's first steps, and DFT finished it. No distortion of lower symmetry was looked for, except any that an order of spins or orbitals brings, so the crystal may be unstable against one.", "The values with spin–orbit coupling rest on a further run, with no atom moved. All the others leave it out. In our tests on six compounds, our DFT code and VASP differed by 0.01 eV per atom on average in the coupling's effect on the formation energy.", "The hull is built from a list of measured and predicted phases of these elements, in the same method. Most of those were relaxed by a learned potential and then loosely by DFT, which in a few left the potential's cell as it was.", "In our tests the cohesive energies of 22 transition metals missed by 0.4 eV per atom on average, and a compound carries its elements' errors in proportion.", "The states at the Fermi level are averaged over about 0.1 eV.", "The formation energy is relative to double hcp La and fcc Au."], "values": {"formation_energy_eV_per_atom": -0.885, "energy_above_hull_meV_per_atom": 0, "cohesive_energy_eV_per_atom": 4.48, "band_gap_eV": 0.0, "states_at_fermi_level_per_eV_per_atom": 0.72, "unenhanced_sommerfeld_coefficient_mJ_per_K2_per_mol_of_atoms": 1.7, "density_g_per_cm3": 12.14, "volume_Å3_per_atom": 24.3, "magnetic_order": "none", "formation_energy_with_spin_orbit_eV_per_atom": -0.901, "band_gap_with_spin_orbit_eV": 0.0, "states_at_fermi_level_with_spin_orbit_per_eV_per_atom": 0.67, "dimensions_of_bonding": 3, "is_polar": false, "nearest_neighbours_Å": {"Au–Au": 2.75, "La–Au": 3.32}, "neighbours": {"La": "12 Au at 3.32 Å and 2 La at 3.72 Å", "Au": "3 Au at 2.75 Å and 6 La at 3.32 Å"}, "lowest_mixture_of_other_formulas": [{"formula": "La2Au3", "space_group": "Cmcm", "share_of_atoms": 0.556, "formation_energy_eV_per_atom": -0.885, "structure_is_from": "Alexandria"}, {"formula": "LaAu3", "space_group": "P2_1/m", "share_of_atoms": 0.444, "formation_energy_eV_per_atom": -0.774, "structure_is_from": "our own calculations"}], "energy_above_that_mixture_meV_per_atom": -49}, "structure": {"cell": {"a": 4.757, "c": 3.721}, "sites": [["La", "1a", 0, 0, 0], ["Au", "2d", "1/3", "2/3", 0.5]], "relaxed_in": "r²SCAN", "before_relaxation": {"source": "a calculated one from the Materials Project", "space_group": "Imma", "cell": {"a": 4.73, "b": 7.411, "c": 8.277}, "sites": [["La", "4e", 0, 0.25, 0.0165], ["Au", "8h", 0, 0.0172, 0.6656]]}}, "notes_on_the_results": {"notes": ["The crystal's relaxation began in space group Imma with 6 atoms in the primitive cell, and ended within 0.03 Å of the higher symmetry of space group P6/mmm.", "Another structure of this formula, one from the Materials Project in space group Imma, lies 2 meV per atom above the crystal, which counts as a tie, and has nearly the same volume.", "The relaxed crystal is itself among the listed phases, one built by analogy with a form of LaCu₂.", "No lower state came from starting with parallel or opposed spins."]}, "run_times": {"relaxation_and_ground_state": ["Our DFT code, r²SCAN single point, 20 runs: from 5 s (3 atoms, 640 k-points, light settings) to 2.3 min (6 atoms, 256 k-points, spin-polarised, light settings) on 4 vCPUs, summing to 14 min.", "Our DFT code, r²SCAN single point, 2 runs (12 atoms, 128 k-points, spin-polarised, light settings): 26 to 49 s each on 16 vCPUs (AMD EPYC).", "Our DFT code, r²SCAN relaxation, 3 runs: from 21 s (3 atoms, 640 k-points, 4 steps) to 2.5 min (6 atoms, 288 k-points, 10 steps) on 4 vCPUs, summing to 4.0 min.", "Our DFT code, r²SCAN relaxation, 2 runs: 18 s (3 atoms, 3,528 k-points, 4 steps) and 51 s (6 atoms, 576 k-points, 7 steps) on 16 vCPUs (Intel Xeon).", "Our DFT code, r²SCAN single point with band energies (3 atoms, 704 k-points, bands at 248 k-points): 14 s on 4 vCPUs (AMD EPYC).", "Our DFT code, r²SCAN single point with density of states (3 atoms, 2,304 k-points): 19 s on 4 vCPUs (AMD EPYC).", "Our DFT code, r²SCAN+SOC single point with density of states (3 atoms, 2,304 k-points): 43 s on 16 vCPUs (Intel Xeon).", "Together these used 2.1 vCPU-hours."]}}